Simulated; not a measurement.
{"material": "amorphous SiO₂/largely crystalline HfO₂ with an oxide layer of 50% V and 50% Y", "family": "dipole layers between amorphous silica and largely crystalline hafnia", "design": {"dopant": "V", "codopant": "Y", "share": 50}, "added_cations_1e14_per_cm2": {"V": 3.63, "Y": 3.63}, "method": "Learned potentials made this structure. NEP89 quenched the two films, and PET-MAD relaxed them, and then, with every mass set to 25 u, melted the middle of the stack at 5000 K, held it at 3200 K for 4.5 ps, cooled it to 1400 K in 9 ps and then to 100 K, and relaxed it. r²SCAN at 500 eV (PAW, Γ point, dipole correction) then relaxed it for up to 12 steps, towards 0.12 eV/Å. Atoms tagged 0 stayed where the potentials put them, and those tagged 2 moved as one body. The undoped stacks' and crystalline oxides' values were calculated beforehand in the DFT code, with the same PAW files. A threshold shift is the vacuum step of a blank, which is the same stack with a layer of HfO₂, less this stack's.", "check_against_measurements": "This method missed its check: for six elements, differences between mean shifts were 0.32 V off, where 0.25 was allowed and predicting no change gives 0.44. That supports a large change's direction, and not its size. The other quantities are unchecked. No measured shift was compared for V. Measured with Y alone, in other stacks: −0.14 V for 0.1 nm of its oxide, and −0.22 V for 0.7 nm (Zheng et al., IEEE Transactions on Electron Devices, 2022).", "limits": "There is no silicon channel, gate metal or fixed charge, and the layer was put at the interface by hand. The potentials have no explicit long-range electrostatics. PET-MAD's energies favour large dipoles more than r²SCAN's do, so it probably exaggerates differences between layers. The slab's free faces can set its gap. The melt's height is fixed by an assumed volume for each oxide, which the added thickness mostly repeats.", "note": "This is one small glass. Its step scatters from glass to glass by 0.6 to 1.2 V, depending on the layer, so only the mean of many is a prediction. A state's shares are as the DFT code divides it among the atoms, and another division would give other shares.", "zero_of_the_shifts": "The blank only adds HfO₂ to HfO₂, which should shift nothing, yet its vacuum step lies 0.26 ± 0.05 V from that of the stack with no layer, for an unknown cause. So the zero of these shifts is unsure by about that much, and those from the blank were mostly more negative than the measured ones. This layer's mean shift is negative from the blank and positive from the stack with no layer, so the calculation doesn't show which way it moves a threshold.", "threshold_shift_of_all_cells_V": {"mean": -0.261, "standard_error": 0.068, "cells": 127, "mean_from_the_stack_with_no_layer": 0.007}, "r2SCAN": {"vacuum_step_hafnia_less_silica_eV": -1.278, "slab_gap_eV": 2.083, "highest_filled_state_shares": {"O": 0.95, "Si": 0.0, "Hf": 0.05, "Y": 0.0, "V": 0.0}, "lowest_empty_state_shares": {"O": 0.24, "Si": 0.01, "Hf": 0.01, "Y": 0.01, "V": 0.73}, "threshold_shift_V": -0.399, "largest_force_left_eV_per_angstrom": 0.08, "dopants": {"V": {"effective_coordination_number": 4.12, "oxygen_bond_angstrom": 1.746, "share_of_its_oxygens_on_Si": 0.28, "share_of_its_oxygens_on_Hf": 0.56}, "Y": {"effective_coordination_number": 5.24, "oxygen_bond_angstrom": 2.265, "share_of_its_oxygens_on_Si": 0.58, "share_of_its_oxygens_on_Hf": 0.37}}, "Si_O_Si_bridges": 41, "oxygens_on_one_Si": 14, "O_O_bonds": 0}, "structure_from_the_learned_potentials": {"cell_angstrom": [10.5, 10.5, 30.0], "elements": "O O O O Si O O Si Si Si O O Si O O O O Si Si O O O O O Si Si O Si O O O O O Si Si Si O Si Si Si Si O O O O O O Si O O O O O O O O O O Si Si Si O O Si O O Si O O O Si O O O Hf O O Hf O O O Hf O O Hf O Hf Hf O O O O Hf Hf Hf O O O Hf Hf O O O O O O O Hf Hf Hf Hf O O Hf Hf O O O O Hf O O Hf Hf O Hf O Hf O O O Hf O O O O O O Hf O O O O O Y O Y O Y O O O O V V V V O O Y O O O O O O O O", "tags": "010010111110011101101110100110101000000001110010011010100001000001101110212112121222212221121112211222222211111112221111121121121212121222221211111111111111111111111111", "positions_angstrom": [[6.782, 2.084, 7.639], [9.361, 8.271, 10.778], [2.41, 1.189, 8.436], [6.141, 0.869, 5.399], [2.69, 9.018, 14.724], [6.708, 7.78, 6.668], [2.537, 7.904, 13.607], [10.295, 0.814, 11.628], [10.419, 5.208, 9.946], [5.353, 7.507, 10.663], [4.898, 4.65, 14.745], [4.824, 8.987, 5.52], [7.979, 6.825, 7.086], [5.002, 2.086, 15.673], [4.663, 6.278, 9.876], [8.932, 5.744, 10.363], [10.348, 5.186, 8.321], [2.378, 0.404, 9.866], [8.419, 7.218, 9.972], [9.706, 1.882, 8.041], [1.199, 0.858, 10.861], [7.022, 3.119, 14.56], [0.001, 3.726, 10.649], [5.014, 4.557, 7.836], [5.125, 0.038, 10.875], [10.426, 5.354, 6.706], [1.465, 5.712, 6.254], [0.407, 3.484, 12.202], [2.16, 9.35, 9.454], [2.702, 5.34, 8.531], [1.026, 6.094, 10.72], [10.083, 3.88, 6.149], [10.272, 2.072, 12.649], [9.359, 0.531, 8.876], [7.016, 2.098, 6.026], [4.957, 0.007, 6.127], [5.346, 5.989, 5.578], [6.513, 0.741, 8.496], [1.21, 9.049, 8.159], [5.143, 7.518, 6.187], [9.977, 2.309, 6.495], [6.915, 7.336, 10.422], [1.177, 9.716, 14.885], [10.39, 4.626, 13.261], [9.336, 6.486, 6.21], [7.905, 10.429, 8.514], [4.646, 2.87, 12.944], [2.366, 6.455, 7.404], [0.948, 1.643, 6.16], [3.654, 0.695, 10.766], [6.044, 1.029, 9.98], [7.331, 5.355, 7.275], [8.754, 0.386, 17.572], [8.602, 1.874, 5.686], [3.99, 3.792, 10.372], [1.222, 7.476, 7.95], [6.362, 3.542, 5.626], [3.753, 7.246, 7.05], [2.174, 0.802, 6.84], [3.649, 3.756, 11.984], [5.979, 4.816, 6.556], [10.334, 9.829, 8.435], [5.356, 10.391, 7.725], [4.13, 4.898, 9.152], [1.809, 9.721, 6.812], [6.767, 5.525, 13.121], [5.373, 3.107, 14.436], [3.577, 0.885, 6.02], [9.216, 0.885, 10.444], [2.055, 3.501, 12.283], [9.251, 8.615, 12.341], [8.545, 7.534, 8.405], [7.615, 5.6, 22.774], [9.377, 6.883, 20.945], [2.363, 6.719, 23.071], [2.372, 6.924, 20.942], [3.954, 2.129, 18.99], [9.365, 1.467, 23.072], [6.728, 0.068, 15.441], [7.613, 8.126, 22.582], [9.8, 4.193, 20.488], [4.113, 4.135, 24.171], [4.105, 2.878, 22.588], [5.863, 8.091, 24.534], [2.363, 1.47, 23.072], [8.231, 4.217, 16.775], [5.865, 6.717, 23.066], [4.112, 9.384, 24.169], [2.366, 5.285, 24.601], [2.078, 4.242, 20.38], [10.007, 10.034, 12.56], [0.61, 8.125, 22.585], [4.699, 0.11, 16.327], [4.151, 8.092, 20.426], [3.945, 3.313, 20.604], [5.866, 5.283, 24.594], [0.611, 2.876, 22.59], [5.663, 4.232, 20.506], [1.698, 7.432, 17.644], [5.864, 1.468, 23.071], [9.364, 2.84, 24.542], [2.361, 8.092, 24.54], [5.863, 0.032, 24.597], [2.364, 0.034, 24.598], [4.113, 0.353, 22.779], [7.613, 2.876, 22.587], [5.189, 7.149, 14.743], [4.459, 6.885, 16.718], [7.591, 3.842, 20.411], [0.629, 2.676, 20.519], [6.783, 0.475, 19.806], [5.896, 5.565, 17.357], [5.114, 7.431, 12.274], [0.613, 9.381, 24.17], [7.614, 9.38, 24.168], [9.364, 0.03, 24.599], [3.734, 5.311, 12.528], [5.871, 9.199, 20.036], [2.775, 6.0, 16.609], [9.991, 10.454, 19.083], [3.011, 8.506, 16.232], [7.614, 0.351, 22.78], [7.515, 9.325, 16.911], [7.586, 7.647, 20.23], [9.363, 8.089, 24.537], [0.634, 5.871, 20.439], [3.05, 0.382, 17.447], [7.615, 4.134, 24.167], [3.914, 10.073, 14.512], [9.363, 5.283, 24.596], [8.388, 9.607, 19.998], [0.614, 4.132, 24.174], [2.436, 1.739, 20.995], [5.862, 2.843, 24.539], [6.15, 0.455, 17.886], [0.614, 0.349, 22.779], [0.616, 5.598, 22.781], [2.362, 2.842, 24.544], [9.366, 6.717, 23.068], [4.105, 8.128, 22.585], [9.604, 1.356, 20.792], [4.113, 5.602, 22.78], [5.801, 6.905, 20.934], [3.222, 9.944, 19.94], [7.289, 2.109, 16.762], [0.586, 6.132, 18.563], [6.015, 9.13, 13.752], [4.976, 9.021, 10.232], [1.569, 6.226, 12.728], [7.833, 8.478, 12.972], [0.446, 7.294, 15.926], [10.218, 7.623, 13.311], [3.652, 7.485, 18.563], [5.214, 5.976, 13.5], [10.437, 8.49, 14.915], [7.569, 5.752, 17.42], [2.803, 0.828, 19.07], [7.72, 7.707, 18.158], [7.952, 6.542, 15.905], [8.386, 4.877, 14.502], [5.557, 8.735, 16.691], [9.02, 9.094, 15.53], [7.768, 5.531, 19.268], [0.62, 9.017, 18.458], [5.75, 1.571, 21.014], [5.699, 0.049, 12.33], [7.523, 2.44, 19.056], [1.022, 1.378, 18.915]]}, "structure_after_r2SCAN": {"cell_angstrom": [10.5, 10.5, 30.0], "elements": "O O O O Si O O Si Si Si O O Si O O O O Si Si O O O O O Si Si O Si O O O O O Si Si Si O Si Si Si Si O O O O O O Si O O O O O O O O O O Si Si Si O O Si O O Si O O O Si O O O Hf O O Hf O O O Hf O O Hf O Hf Hf O O O O Hf Hf Hf O O O Hf Hf O O O O O O O Hf Hf Hf Hf O O Hf Hf O O O O Hf O O Hf Hf O Hf O Hf O O O Hf O O O O O O Hf O O O O O Y O Y O Y O O O O V V V V O O Y O O O O O O O O", "tags": "010010111110011101101110100110101000000001110010011010100001000001101110212112121222212221121112211222222211111112221111121121121212121222221211111111111111111111111111", "positions_angstrom": [[6.782, 2.084, 7.639], [9.374, 8.279, 10.756], [2.41, 1.189, 8.436], [6.141, 0.869, 5.399], [2.751, 9.059, 14.694], [6.708, 7.78, 6.668], [2.593, 7.926, 13.597], [10.3, 0.844, 11.621], [10.432, 5.213, 9.94], [5.369, 7.511, 10.647], [4.921, 4.662, 14.715], [4.824, 8.987, 5.52], [7.979, 6.825, 7.086], [5.055, 2.112, 15.663], [4.658, 6.294, 9.853], [8.946, 5.74, 10.363], [10.348, 5.186, 8.321], [2.378, 0.401, 9.865], [8.432, 7.211, 9.969], [9.706, 1.882, 8.041], [1.203, 0.873, 10.854], [7.061, 3.156, 14.539], [0.051, 3.729, 10.624], [5.014, 4.557, 7.836], [5.135, 0.047, 10.864], [10.426, 5.354, 6.706], [1.465, 5.712, 6.254], [0.444, 3.509, 12.184], [2.154, 9.347, 9.461], [2.702, 5.34, 8.531], [1.037, 6.11, 10.7], [10.083, 3.88, 6.149], [10.287, 2.105, 12.637], [9.359, 0.531, 8.876], [7.016, 2.098, 6.026], [4.957, 0.007, 6.127], [5.346, 5.989, 5.578], [6.513, 0.741, 8.496], [1.21, 9.049, 8.159], [5.143, 7.518, 6.187], [9.977, 2.309, 6.495], [6.926, 7.315, 10.409], [1.25, 9.786, 14.832], [10.433, 4.671, 13.22], [9.336, 6.486, 6.21], [7.905, 10.429, 8.514], [4.678, 2.877, 12.933], [2.366, 6.455, 7.404], [0.948, 1.643, 6.16], [3.652, 0.679, 10.772], [6.033, 1.056, 9.968], [7.331, 5.355, 7.275], [8.783, 0.425, 17.584], [8.602, 1.874, 5.686], [4.005, 3.796, 10.368], [1.222, 7.476, 7.95], [6.362, 3.542, 5.626], [3.753, 7.246, 7.05], [2.174, 0.802, 6.84], [3.679, 3.767, 11.983], [5.979, 4.816, 6.556], [10.334, 9.829, 8.435], [5.356, 10.391, 7.725], [4.13, 4.898, 9.152], [1.809, 9.721, 6.812], [6.794, 5.541, 13.119], [5.415, 3.122, 14.418], [3.577, 0.885, 6.02], [9.216, 0.904, 10.441], [2.09, 3.502, 12.283], [9.276, 8.63, 12.318], [8.545, 7.534, 8.405], [7.644, 5.655, 22.717], [9.407, 6.93, 20.889], [2.392, 6.774, 23.013], [2.402, 6.982, 20.88], [3.973, 2.186, 18.929], [9.394, 1.522, 23.014], [6.775, 0.084, 15.41], [7.642, 8.181, 22.524], [9.828, 4.24, 20.444], [4.142, 4.19, 24.113], [4.134, 2.934, 22.53], [5.892, 8.147, 24.476], [2.392, 1.525, 23.015], [8.273, 4.272, 16.741], [5.894, 6.773, 23.008], [4.141, 9.44, 24.111], [2.395, 5.34, 24.543], [2.104, 4.284, 20.33], [10.013, 10.06, 12.545], [0.639, 8.18, 22.527], [4.724, 0.131, 16.33], [4.19, 8.149, 20.382], [3.979, 3.362, 20.546], [5.895, 5.339, 24.537], [0.64, 2.931, 22.532], [5.698, 4.273, 20.479], [1.76, 7.477, 17.625], [5.893, 1.523, 23.013], [9.393, 2.895, 24.485], [2.39, 8.147, 24.483], [5.892, 0.087, 24.54], [2.393, 0.089, 24.541], [4.142, 0.408, 22.721], [7.642, 2.931, 22.529], [5.242, 7.187, 14.73], [4.513, 6.92, 16.696], [7.626, 3.888, 20.367], [0.657, 2.735, 20.463], [6.834, 0.523, 19.767], [5.952, 5.595, 17.304], [5.123, 7.442, 12.256], [0.642, 9.436, 24.112], [7.643, 9.435, 24.11], [9.393, 0.086, 24.541], [3.77, 5.324, 12.513], [5.913, 9.258, 19.973], [2.824, 6.054, 16.571], [10.038, 10.485, 19.07], [3.067, 8.566, 16.21], [7.643, 0.406, 22.723], [7.561, 9.373, 16.879], [7.628, 7.7, 20.181], [9.392, 8.144, 24.479], [0.668, 5.922, 20.389], [3.049, 0.43, 17.399], [7.644, 4.189, 24.11], [3.978, 10.106, 14.487], [9.392, 5.338, 24.539], [8.434, 9.637, 19.969], [0.643, 4.188, 24.116], [2.462, 1.782, 20.932], [5.891, 2.898, 24.481], [6.182, 0.506, 17.85], [0.643, 0.404, 22.722], [0.645, 5.653, 22.723], [2.391, 2.898, 24.486], [9.394, 6.772, 23.01], [4.134, 8.183, 22.527], [9.623, 1.412, 20.74], [4.142, 5.657, 22.722], [5.832, 6.964, 20.872], [3.266, 10.006, 19.897], [7.329, 2.146, 16.723], [0.634, 6.168, 18.508], [6.058, 9.166, 13.734], [5.007, 9.031, 10.22], [1.612, 6.269, 12.699], [7.857, 8.47, 12.944], [0.509, 7.398, 15.898], [10.268, 7.669, 13.29], [3.706, 7.533, 18.527], [5.249, 6.004, 13.496], [10.494, 8.575, 14.874], [7.623, 5.807, 17.381], [2.825, 0.885, 19.022], [7.782, 7.738, 18.104], [8.007, 6.593, 15.852], [8.442, 4.915, 14.485], [5.604, 8.776, 16.681], [9.083, 9.191, 15.492], [7.802, 5.57, 19.219], [0.688, 9.067, 18.452], [5.775, 1.61, 20.951], [5.732, 0.074, 12.308], [7.532, 2.506, 18.998], [1.045, 1.433, 18.859]]}, "run_times": ["melt and quench of 2 cells with the learned potential PET-MAD, 64 runs (168 atoms): 2,280 to 5,525 s each on 4 vCPUs (AMD EPYC, Intel Xeon).", "r²SCAN relaxation, 128 runs (168 atoms): 89 to 735 s each on 16 vCPUs (AMD EPYC, Intel Xeon).", "HSE06 single point, 4 runs (168 atoms): 454 to 712 s each on 16 vCPUs (AMD EPYC)."]}